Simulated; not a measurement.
{"formula": "NdScO3", "space_group": "Pnma", "property": "the electronic and static permittivities, Born charges and optical vibrations at Γ", "method": {"name": "the dielectric response, starting from the crystal as relaxed in r²SCAN+rVV10", "program": "our DFT code", "run_in": "r²SCAN+rVV10", "as_run": ["Our DFT code calculated the response to a field by perturbation theory in r²SCAN, and the vibrations at Γ from displacements in r²SCAN+rVV10, for the relaxed crystal."], "by_quantity": ["birefringence: r²SCAN, of the electrons alone, at long wavelengths; in size", "electronic permittivity: r²SCAN", "refractive index: r²SCAN, of the electrons alone, at long wavelengths"], "in_general": "Perturbation theory gives the electronic permittivity and, except in most magnets, the Born charges. Where it can't take the ground state's functional, another stands in. Harmonic vibrations give the ions' part. Against measurements, r²SCAN's electronic permittivity was typically 5% off (HSE06's 2%), at worst 31% high or 66% low, and the top frequency 3%. Across 120 crystals, r²SCAN's static permittivity was typically 4% off below 20, and 21% above. Our DFT code gives the electrons' response and force constants. A repeat uses VASP. Our own scripts take slopes where runs give only forces or Berry phases, impose symmetry and sum rules, find the modes, and apply Gonze and Lee's formulas.", "caveats": ["Our PAW files hold the 4f electrons of Nd in the core, as those of a trivalent ion, so its 4f moments and levels are left out unless a method treats that shell by name."]}, "notes": ["Our DFT code calculated the response to a field by perturbation theory in r²SCAN, and the vibrations at Γ from displacements in r²SCAN+rVV10, for the relaxed crystal."], "values": {"electronic_permittivity": "4.53 (in r²SCAN)", "static_permittivity": 23.0, "refractive_index": "2.129 (in r²SCAN)", "birefringence": "0.054 (in r²SCAN)", "lowest_optical_vibration_at_Γ_in_cm⁻¹": 93, "highest_vibration_at_Γ_without_the_longitudinal_shift_in_cm⁻¹": 677, "highest_vibration_at_Γ_with_the_longitudinal_shift_in_cm⁻¹": 677}, "structure": {"cell": {"a": 5.785, "b": 7.993, "c": 5.565}, "sites": [["Nd", "4c", 0.0564, 0.25, 0.4847], ["Sc", "4a", 0, 0, 0], ["O", "4c", 0.4609, 0.25, 0.6076], ["O", "8d", 0.2, 0.5568, 0.6987]], "relaxed_in": "r²SCAN+rVV10", "starting_structure": "a measured one from the Crystallography Open Database"}, "notes_on_the_results": {"notes": ["Electronic permittivity ε∞, with the ions held: 4.57 along a, 4.40 along b and 4.63 along c, with a mean of 4.53. Well below the gap and above the vibrations, the mean gives a refractive index of 2.129, and the birefringence is 0.054.", "Born charges in e, as means over directions: Nd +3.97 (principal values +3.66, +3.92 and +4.33), Sc +4.00, O1 −2.68 (principal values −3.14, −2.88 and −2.00), O2 −2.65 (principal values −3.29, −2.47 and −2.17).", "Static permittivity, with the ions free and the cell held: 21.2 along a, 23.0 along b and 24.6 along c, with a mean of 23.0. Of the 18.4 that the ions add to the mean, 3.42 comes from the vibration at 173 cm⁻¹ (kinetic energy 54% O, 30% Nd and 15% Sc), 3.27 from that at 154 cm⁻¹ (64% O, 22% Nd and 14% Sc) and 1.88 from that at 200 cm⁻¹ (39% O, 36% Nd and 25% Sc). The lowest vibration that adds 0.1 or more is at 107 cm⁻¹ (82% Nd and 13% Sc), and adds 0.19. The polar vibrations' mean frequency, weighted by what each adds and taken over inverse squares, is 211 cm⁻¹.", "Optical vibrations at Γ, without the longitudinal shift, run from 93 to 677 cm⁻¹, and number 57. The lowest one's kinetic energy is 82% Nd and 13% O, and the highest one's 100% O. With the field that a long polar wave brings, the polar vibrations reach 672 cm⁻¹ at most, so the highest frequency is still the 677 of one that isn't polar."]}, "run_times": {"this_calculation": ["Our DFT code, r²SCAN+rVV10 finite-difference Γ-point phonons with their ground state (20 atoms, 36 k-points): 5.0 min on 16 vCPUs (AMD EPYC).", "Our DFT code, r²SCAN DFPT permittivity and Born charges with their ground state (20 atoms, 36 k-points, 144-point k-mesh for the field's response in a reduced basis): 68 s on 16 vCPUs (AMD EPYC).", "Together these used 98 vCPU-minutes."]}}